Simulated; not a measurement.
{"formula": "C15H19IN2O4S2", "space_group": "P1", "property": "electric field gradients and quadrupole couplings", "method": {"name": "r²SCAN+rVV10", "program": "dft", "known_error": "In our tests on 74 crystals, 83 quadrupole couplings of various elements lay typically 10% from the measured ones, and within 25% four times in five, though small ones can be far off."}, "notes": ["The gradients are for atoms at rest. Vzz is the tensor's principal value of largest size. A coupling is the size of eQVzz/h, for the isotope's tabulated quadrupole moment Q (Stone, IAEA, INDC(NDS)-0833, 2021). A site's number counts its element's sites in the structure's order.", "Spin–orbit coupling is left out, which can move the gradients at and beside I. In our tests it moved some heavy elements' by next to nothing, and Bi's in Bi₂Se₃ by over half.", "Our tests had no ²H, and no ¹⁴N in a molecule. Where water or a CH₃, NH₃ or NH₄ group turns, a measured coupling is an average, and can be far smaller.", "The remaining notes are on the crystal's structure and ground state.", "In a crystal of molecules, the gap in r²SCAN+rVV10 was typically 35 to 45% narrower than by G₀W₀ in our tests.", "With spin–orbit coupling a gap in r²SCAN+rVV10 is usually too narrow, so it needn't be nearer the real one than the gap without."], "caution": "Some of these results are doubtful; see the notes after them.", "values": {"sites": {"C1": {"Vzz_1e21_V_per_m2": -2.5, "asymmetry": 0.38}, "C2": {"Vzz_1e21_V_per_m2": -2.59, "asymmetry": 0.27}, "C3": {"Vzz_1e21_V_per_m2": 2.96, "asymmetry": 0.19}, "C4": {"Vzz_1e21_V_per_m2": 3.49, "asymmetry": 0.16}, "C5": {"Vzz_1e21_V_per_m2": 2.77, "asymmetry": 0.13}, "C6": {"Vzz_1e21_V_per_m2": 0.81, "asymmetry": 0.46}, "C7": {"Vzz_1e21_V_per_m2": -2.69, "asymmetry": 0.2}, "C8": {"Vzz_1e21_V_per_m2": 5.23, "asymmetry": 0.08}, "C9": {"Vzz_1e21_V_per_m2": 3.51, "asymmetry": 0.95}, "C10": {"Vzz_1e21_V_per_m2": 4.27, "asymmetry": 0.1}, "C11": {"Vzz_1e21_V_per_m2": 2.52, "asymmetry": 0.5}, "C12": {"Vzz_1e21_V_per_m2": 3.14, "asymmetry": 0.22}, "C13": {"Vzz_1e21_V_per_m2": -2.1, "asymmetry": 0.12}, "C14": {"Vzz_1e21_V_per_m2": 2.94, "asymmetry": 0.01}, "C15": {"Vzz_1e21_V_per_m2": -1.44, "asymmetry": 0.94}, "H1": {"Vzz_1e21_V_per_m2": 2.6, "asymmetry": 0.04, "isotope": "2H", "quadrupole_coupling_size_MHz": 0.18, "highest_NQR_line_MHz": 0.137}, "H2": {"Vzz_1e21_V_per_m2": 2.78, "asymmetry": 0.05, "isotope": "2H", "quadrupole_coupling_size_MHz": 0.192, "highest_NQR_line_MHz": 0.147}, "H3": {"Vzz_1e21_V_per_m2": 2.87, "asymmetry": 0.07, "isotope": "2H", "quadrupole_coupling_size_MHz": 0.198, "highest_NQR_line_MHz": 0.152}, "H4": {"Vzz_1e21_V_per_m2": 2.75, "asymmetry": 0.04, "isotope": "2H", "quadrupole_coupling_size_MHz": 0.19, "highest_NQR_line_MHz": 0.145}, "H5": {"Vzz_1e21_V_per_m2": 2.86, "asymmetry": 0.07, "isotope": "2H", "quadrupole_coupling_size_MHz": 0.198, "highest_NQR_line_MHz": 0.152}, "H6": {"Vzz_1e21_V_per_m2": 2.75, "asymmetry": 0.06, "isotope": "2H", "quadrupole_coupling_size_MHz": 0.19, "highest_NQR_line_MHz": 0.145}, "H7": {"Vzz_1e21_V_per_m2": 2.73, "asymmetry": 0.04, "isotope": "2H", "quadrupole_coupling_size_MHz": 0.189, "highest_NQR_line_MHz": 0.143}, "H8": {"Vzz_1e21_V_per_m2": 2.87, "asymmetry": 0.08, "isotope": "2H", "quadrupole_coupling_size_MHz": 0.198, "highest_NQR_line_MHz": 0.153}, "H9": {"Vzz_1e21_V_per_m2": 2.77, "asymmetry": 0.1, "isotope": "2H", "quadrupole_coupling_size_MHz": 0.192, "highest_NQR_line_MHz": 0.148}, "H10": {"Vzz_1e21_V_per_m2": 2.69, "asymmetry": 0.07, "isotope": "2H", "quadrupole_coupling_size_MHz": 0.186, "highest_NQR_line_MHz": 0.143}, "H11": {"Vzz_1e21_V_per_m2": 2.63, "asymmetry": 0.09, "isotope": "2H", "quadrupole_coupling_size_MHz": 0.182, "highest_NQR_line_MHz": 0.14}, "H12": {"Vzz_1e21_V_per_m2": 2.79, "asymmetry": 0.04, "isotope": "2H", "quadrupole_coupling_size_MHz": 0.193, "highest_NQR_line_MHz": 0.147}, "H13": {"Vzz_1e21_V_per_m2": 2.66, "asymmetry": 0.05, "isotope": "2H", "quadrupole_coupling_size_MHz": 0.184, "highest_NQR_line_MHz": 0.14}, "H14": {"Vzz_1e21_V_per_m2": 2.68, "asymmetry": 0.1, "isotope": "2H", "quadrupole_coupling_size_MHz": 0.185, "highest_NQR_line_MHz": 0.144}, "H15": {"Vzz_1e21_V_per_m2": 2.79, "asymmetry": 0.09, "isotope": "2H", "quadrupole_coupling_size_MHz": 0.193, "highest_NQR_line_MHz": 0.149}, "H16": {"Vzz_1e21_V_per_m2": 2.8, "asymmetry": 0.06, "isotope": "2H", "quadrupole_coupling_size_MHz": 0.194, "highest_NQR_line_MHz": 0.148}, "H17": {"Vzz_1e21_V_per_m2": 2.58, "asymmetry": 0.04, "isotope": "2H", "quadrupole_coupling_size_MHz": 0.178, "highest_NQR_line_MHz": 0.136}, "H18": {"Vzz_1e21_V_per_m2": 2.97, "asymmetry": 0.23, "isotope": "2H", "quadrupole_coupling_size_MHz": 0.205, "highest_NQR_line_MHz": 0.166}, "H19": {"Vzz_1e21_V_per_m2": 2.64, "asymmetry": 0.08, "isotope": "2H", "quadrupole_coupling_size_MHz": 0.182, "highest_NQR_line_MHz": 0.14}, "O1": {"Vzz_1e21_V_per_m2": 15.1, "asymmetry": 0.32, "isotope": "17O", "quadrupole_coupling_size_MHz": 9.33, "highest_NQR_line_MHz": 2.74}, "O2": {"Vzz_1e21_V_per_m2": 11.6, "asymmetry": 0.24, "isotope": "17O", "quadrupole_coupling_size_MHz": 7.19, "highest_NQR_line_MHz": 2.13}, "O3": {"Vzz_1e21_V_per_m2": -14.0, "asymmetry": 0.06, "isotope": "17O", "quadrupole_coupling_size_MHz": 8.66, "highest_NQR_line_MHz": 2.6}, "O4": {"Vzz_1e21_V_per_m2": 11.7, "asymmetry": 0.26, "isotope": "17O", "quadrupole_coupling_size_MHz": 7.24, "highest_NQR_line_MHz": 2.15}, "N1": {"Vzz_1e21_V_per_m2": -10.9, "asymmetry": 0.32, "isotope": "14N", "quadrupole_coupling_size_MHz": 5.38, "highest_NQR_line_MHz": 4.46}, "N2": {"Vzz_1e21_V_per_m2": -3.36, "asymmetry": 0.02, "isotope": "14N", "quadrupole_coupling_size_MHz": 1.66, "highest_NQR_line_MHz": 1.26}, "S1": {"Vzz_1e21_V_per_m2": 14.9, "asymmetry": 0.1, "isotope": "33S", "quadrupole_coupling_size_MHz": 24.9, "highest_NQR_line_MHz": 12.5}, "S2": {"Vzz_1e21_V_per_m2": 4.01, "asymmetry": 0.01, "isotope": "33S", "quadrupole_coupling_size_MHz": 6.72, "highest_NQR_line_MHz": 3.36}, "I": {"Vzz_1e21_V_per_m2": 4.74, "asymmetry": 0.66, "Vzz_axis": "towards a neighbouring H", "isotope": "127I", "quadrupole_coupling_size_MHz": 78.8, "highest_NQR_line_MHz": 22.1}}}, "structure": {"cell": {"a": 7.135, "b": 7.66, "c": 8.617, "alpha": 80.37, "beta": 72.63, "gamma": 86.94}, "sites": [["C", "1a", 0, 0, 0], ["C", "1a", 0.0014, 0.9627, 0.2675], ["C", "1a", 0.0273, 0.476, 1.0008], ["C", "1a", 0.0358, 0.4359, 0.2836], ["C", "1a", 0.1219, 0.4163, 0.1186], ["C", "1a", 0.1428, 0.3755, 0.4083], ["C", "1a", 0.1691, 0.9069, 0.9921], ["C", "1a", 0.426, 0.2916, 0.6747], ["C", "1a", 0.6759, 0.0934, 0.7151], ["C", "1a", 0.713, 0.1132, 0.2103], ["C", "1a", 0.7532, 0.9743, 0.8427], ["C", "1a", 0.7541, 0.5773, 0.2104], ["C", "1a", 0.842, 0.5537, 0.0478], ["C", "1a", 0.8524, 0.5187, 0.3269], ["C", "1a", 0.9253, 0.0754, 0.8594], ["H", "1a", 0.0458, 0.0744, 0.7459], ["H", "1a", 0.0541, 0.3955, 0.531], ["H", "1a", 0.0969, 0.4664, 0.8724], ["H", "1a", 0.2786, 0.4511, 0.3775], ["H", "1a", 0.2667, 0.3567, 0.0816], ["H", "1a", 0.27, 0.8654, 0.8834], ["H", "1a", 0.1829, 0.2352, 0.4115], ["H", "1a", 0.2693, 0.2953, 0.7355], ["H", "1a", 0.4535, 0.2446, 0.5576], ["H", "1a", 0.4904, 0.4214, 0.6588], ["H", "1a", 0.5979, 0.013, 0.2484], ["H", "1a", 0.6101, 0.6381, 0.2472], ["H", "1a", 0.6354, 0.9512, 0.9585], ["H", "1a", 0.7067, 0.1778, 0.3148], ["H", "1a", 0.6952, 0.2102, 0.1081], ["H", "1a", 0.7853, 0.5376, 0.4537], ["H", "1a", 0.8813, 0.2137, 0.8658], ["H", "1a", 0.9562, 0.797, 0.7116], ["H", "1a", 0.9466, 0.9761, 0.3964], ["O", "1a", 0.5059, 0.1673, 0.7844], ["O", "1a", 0.519, 0.6541, 0.9797], ["O", "1a", 0.7659, 0.1215, 0.5702], ["O", "1a", 0.7715, 0.4914, 0.7853], ["N", "1a", 0.815, 0.8058, 0.7874], ["N", "1a", 0.9051, 0.0274, 0.1601], ["S", "1a", 0.2112, 0.8604, 0.1798], ["S", "1a", 0.7213, 0.6198, 0.8959], ["I", "1a", 0.3274, 0.809, 0.5542]], "relaxed_in": "r²SCAN+rVV10", "starting_structure": "a measured one from the Crystallography Open Database"}, "ground_state": {"method": "r²SCAN+rVV10", "program": "dft", "energy_above_hull_meV_per_atom": 216, "magnetic_order": "none"}, "notes_on_the_results": {"notes": ["By Löwdin's projections, I's p orbital along the axis of Vzz holds 1.88 electrons, and the two across it 1.92 each on average. These counts move charge from anions to cations, so they compare only between sites with like neighbours, and to about 0.03 electron. In our tests an imbalance of under 0.2 electron followed the gradient poorly.", "Where the asymmetry is near 1, Vzz's sign and axis say little."]}, "run_times": {"this_property": ["r²SCAN+rVV10 single point with electric field gradients (43 atoms, 96 k-points): 36 s on 16 vCPUs (Intel Xeon).", "r²SCAN+rVV10 single point (43 atoms, 96 k-points): 56 s on 16 vCPUs (Intel Xeon).", "Together these used 25 vCPU-minutes."]}}